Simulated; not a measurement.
{"series": "Ions by the loss of X from InIX2, in the gas", "what_changes": "the ligand X", "about": "These values are gathered from the members' own records, and the series may have further members that aren't given here. A pair of members is compared in the methods that have both. The methods disagree on it if two put it in opposite orders, each by more than any stated margin, and it's otherwise too close to tell if one is within that margin. Signs are counted likewise. A percentage is null where the mean size is within the margin. Agreement between methods doesn't show that they're right.", "quantities": [{"quantity": "the threshold at 0 K of dissociative attachment, with the electron on what is lost, in eV", "methods_and_checks": ["A threshold is the least energy that an electron has to bring for the parts at rest, with no barrier or resonance calculated, and a negative one means that the step gives out energy. Single points in PySCF, in a triple-zeta basis with diffuse functions (quadruple zeta for CCSD(T)), on ωB97X-D3(BJ) structures, with a shared spin–orbit shift and, unless the value is vertical, zero-point energy. A member may never have been made. Each ion has the lowest form that any start reached. Other isomers weren't searched for, and may lie lower. Thresholds of attachment aren't checked against measurements."], "members": [{"member": "e⁻ + InH2I → InHI + H⁻ (X = H)", "ωB97M-V": 2.15, "PBE0-D3(BJ)": 2.16, "r²SCAN-D4": 2.07, "B2GP-PLYP-D3(BJ)": 2.25, "CCSD(T)": 2.16}, {"member": "e⁻ + InMe2I → InMeI + CH3⁻ (X = Me)", "ωB97M-V": 2.61, "PBE0-D3(BJ)": 2.59, "r²SCAN-D4": 2.46, "B2GP-PLYP-D3(BJ)": 2.59, "CCSD(T)": 2.57}, {"member": "e⁻ + InF2I → InFI + F⁻ (X = F)", "ωB97M-V": 1.09, "PBE0-D3(BJ)": 1.02, "r²SCAN-D4": 1.06, "B2GP-PLYP-D3(BJ)": 0.99, "CCSD(T)": 1.13}, {"member": "e⁻ + InCl2I → InClI + Cl⁻ (X = Cl)", "ωB97M-V": 0.07, "PBE0-D3(BJ)": 0.04, "r²SCAN-D4": 0.0, "B2GP-PLYP-D3(BJ)": 0.04, "CCSD(T)": 0.11}, {"member": "e⁻ + InBr2I → InBrI + Br⁻ (X = Br)", "ωB97M-V": -0.15, "PBE0-D3(BJ)": -0.17, "r²SCAN-D4": -0.23, "B2GP-PLYP-D3(BJ)": -0.14, "CCSD(T)": -0.13}], "agreement": {"margin": 0.05, "all methods": {"on_each_member's_sign": {"agree": 4, "disagree": 0, "too_close_to_tell": 1}, "on_each_pair's_order": {"agree": 10, "disagree": 0}}, "PBE0-D3(BJ) against ωB97M-V": {"on_each_member's_sign": {"agree": 4, "disagree": 0, "too_close_to_tell": 1}, "on_each_pair's_order": {"agree": 10, "disagree": 0}, "mean_difference": -0.026, "mean_absolute_difference_as_percent_of_the_mean_size": 2.5, "mean_absolute_difference_in_changes_between_members_as_percent_of_their_mean_size": 2.2}, "r²SCAN-D4 against ωB97M-V": {"on_each_member's_sign": {"agree": 4, "disagree": 0, "too_close_to_tell": 1}, "on_each_pair's_order": {"agree": 10, "disagree": 0}, "mean_difference": -0.082, "mean_absolute_difference_as_percent_of_the_mean_size": 6.8, "mean_absolute_difference_in_changes_between_members_as_percent_of_their_mean_size": 3.3}, "B2GP-PLYP-D3(BJ) against ωB97M-V": {"on_each_member's_sign": {"agree": 4, "disagree": 0, "too_close_to_tell": 1}, "on_each_pair's_order": {"agree": 10, "disagree": 0}, "mean_difference": -0.008, "mean_absolute_difference_as_percent_of_the_mean_size": 4.3, "mean_absolute_difference_in_changes_between_members_as_percent_of_their_mean_size": 5.8}, "CCSD(T) against ωB97M-V": {"on_each_member's_sign": {"agree": 5, "disagree": 0}, "on_each_pair's_order": {"agree": 10, "disagree": 0}, "mean_difference": 0.014, "mean_absolute_difference_as_percent_of_the_mean_size": 2.5, "mean_absolute_difference_in_changes_between_members_as_percent_of_their_mean_size": 2.5}}}, {"quantity": "the threshold at 0 K of dissociative ionisation, in eV", "methods_and_checks": ["A threshold is the least energy that an electron has to bring for the parts at rest, with no barrier or resonance calculated, and a negative one means that the step gives out energy. Single points in PySCF, in a triple-zeta basis with diffuse functions (quadruple zeta for CCSD(T)), on ωB97X-D3(BJ) structures, with a shared spin–orbit shift and, unless the value is vertical, zero-point energy. A member may never have been made. Each ion has the lowest form that any start reached. Other isomers weren't searched for, and may lie lower. The check that follows covers only the members that are marked as within it. On 16 measured thresholds of dissociative ionisation (of halomethanes, three hydrides and three carbonyls), ωB97M-V is off by a mean of 0.25 eV (2.1%), which passes the limit of 3% that was set beforehand, as do its trends."], "members": [{"member": "e⁻ + InH2I → InHI⁺ + H + 2 e⁻ (X = H)", "ωB97M-V": 9.96, "PBE0-D3(BJ)": 9.82, "r²SCAN-D4": 9.91, "B2GP-PLYP-D3(BJ)": 9.78, "CCSD(T)": 9.93}, {"member": "e⁻ + InMe2I → InMeI⁺ + CH3 + 2 e⁻ (X = Me)", "ωB97M-V": 9.32, "PBE0-D3(BJ)": 9.18, "r²SCAN-D4": 9.09, "B2GP-PLYP-D3(BJ)": 9.15, "CCSD(T)": 9.3}, {"member": "e⁻ + InF2I → InFI⁺ + F + 2 e⁻ (X = F)", "ωB97M-V": 12.45, "PBE0-D3(BJ)": 12.3, "r²SCAN-D4": 12.49, "B2GP-PLYP-D3(BJ)": 12.37, "CCSD(T)": 12.51}, {"member": "e⁻ + InCl2I → InClI⁺ + Cl + 2 e⁻ (X = Cl)", "ωB97M-V": 11.37, "PBE0-D3(BJ)": 11.3, "r²SCAN-D4": 11.4, "B2GP-PLYP-D3(BJ)": 11.25, "CCSD(T)": 11.35}, {"member": "e⁻ + InBr2I → InBrI⁺ + Br + 2 e⁻ (X = Br)", "ωB97M-V": 10.67, "PBE0-D3(BJ)": 10.7, "r²SCAN-D4": 10.8, "B2GP-PLYP-D3(BJ)": 10.65, "CCSD(T)": 10.71}], "agreement": {"margin": 0.05, "all methods": {"on_each_member's_sign": {"agree": 5, "disagree": 0}, "on_each_pair's_order": {"agree": 10, "disagree": 0}}, "PBE0-D3(BJ) against ωB97M-V": {"on_each_member's_sign": {"agree": 5, "disagree": 0}, "on_each_pair's_order": {"agree": 10, "disagree": 0}, "mean_difference": -0.094, "mean_absolute_difference_as_percent_of_the_mean_size": 1.0, "mean_absolute_difference_in_changes_between_members_as_percent_of_their_mean_size": 5.6}, "r²SCAN-D4 against ωB97M-V": {"on_each_member's_sign": {"agree": 5, "disagree": 0}, "on_each_pair's_order": {"agree": 10, "disagree": 0}, "mean_difference": -0.016, "mean_absolute_difference_as_percent_of_the_mean_size": 0.9, "mean_absolute_difference_in_changes_between_members_as_percent_of_their_mean_size": 10.6}, "B2GP-PLYP-D3(BJ) against ωB97M-V": {"on_each_member's_sign": {"agree": 5, "disagree": 0}, "on_each_pair's_order": {"agree": 10, "disagree": 0}, "mean_difference": -0.114, "mean_absolute_difference_as_percent_of_the_mean_size": 1.1, "mean_absolute_difference_in_changes_between_members_as_percent_of_their_mean_size": 5.3}, "CCSD(T) against ωB97M-V": {"on_each_member's_sign": {"agree": 5, "disagree": 0}, "on_each_pair's_order": {"agree": 10, "disagree": 0}, "mean_difference": 0.006, "mean_absolute_difference_as_percent_of_the_mean_size": 0.3, "mean_absolute_difference_in_changes_between_members_as_percent_of_their_mean_size": 3.1}}}, {"quantity": "the threshold at 0 K of dissociative attachment, with the electron on what remains, in eV", "methods_and_checks": ["A threshold is the least energy that an electron has to bring for the parts at rest, with no barrier or resonance calculated, and a negative one means that the step gives out energy. Single points in PySCF, in a triple-zeta basis with diffuse functions (quadruple zeta for CCSD(T)), on ωB97X-D3(BJ) structures, with a shared spin–orbit shift and, unless the value is vertical, zero-point energy. A member may never have been made. Each ion has the lowest form that any start reached. Other isomers weren't searched for, and may lie lower. Thresholds of attachment aren't checked against measurements."], "members": [{"member": "e⁻ + InH2I → InHI⁻ + H (X = H)", "ωB97M-V": 0.58, "PBE0-D3(BJ)": 0.5, "r²SCAN-D4": 0.54, "B2GP-PLYP-D3(BJ)": 0.47, "CCSD(T)": 0.52}, {"member": "e⁻ + InMe2I → InMeI⁻ + CH3 (X = Me)", "ωB97M-V": 0.41, "PBE0-D3(BJ)": 0.38, "r²SCAN-D4": 0.22, "B2GP-PLYP-D3(BJ)": 0.32, "CCSD(T)": 0.33}, {"member": "e⁻ + InF2I → InFI⁻ + F (X = F)", "ωB97M-V": 1.18, "PBE0-D3(BJ)": 1.1, "r²SCAN-D4": 1.23, "B2GP-PLYP-D3(BJ)": 1.1, "CCSD(T)": 1.2}, {"member": "e⁻ + InCl2I → InClI⁻ + Cl (X = Cl)", "ωB97M-V": 0.36, "PBE0-D3(BJ)": 0.36, "r²SCAN-D4": 0.39, "B2GP-PLYP-D3(BJ)": 0.25, "CCSD(T)": 0.3}, {"member": "e⁻ + InBr2I → InBrI⁻ + Br (X = Br)", "ωB97M-V": -0.21, "PBE0-D3(BJ)": -0.11, "r²SCAN-D4": -0.08, "B2GP-PLYP-D3(BJ)": -0.2, "CCSD(T)": -0.21}], "agreement": {"margin": 0.05, "all methods": {"on_each_member's_sign": {"agree": 5, "disagree": 0}, "on_each_pair's_order": {"agree": 9, "disagree": 1}}, "PBE0-D3(BJ) against ωB97M-V": {"on_each_member's_sign": {"agree": 5, "disagree": 0}, "on_each_pair's_order": {"agree": 9, "disagree": 0, "too_close_to_tell": 1}, "mean_difference": -0.018, "mean_absolute_difference_as_percent_of_the_mean_size": 10.6, "mean_absolute_difference_in_changes_between_members_as_percent_of_their_mean_size": 14.7}, "r²SCAN-D4 against ωB97M-V": {"on_each_member's_sign": {"agree": 5, "disagree": 0}, "on_each_pair's_order": {"agree": 9, "disagree": 0, "too_close_to_tell": 1}, "mean_difference": -0.004, "mean_absolute_difference_as_percent_of_the_mean_size": 16.1, "mean_absolute_difference_in_changes_between_members_as_percent_of_their_mean_size": 24.3}, "B2GP-PLYP-D3(BJ) against ωB97M-V": {"on_each_member's_sign": {"agree": 5, "disagree": 0}, "on_each_pair's_order": {"agree": 9, "disagree": 0, "too_close_to_tell": 1}, "mean_difference": -0.076, "mean_absolute_difference_as_percent_of_the_mean_size": 14.6, "mean_absolute_difference_in_changes_between_members_as_percent_of_their_mean_size": 9.0}, "CCSD(T) against ωB97M-V": {"on_each_member's_sign": {"agree": 5, "disagree": 0}, "on_each_pair's_order": {"agree": 9, "disagree": 0, "too_close_to_tell": 1}, "mean_difference": -0.036, "mean_absolute_difference_as_percent_of_the_mean_size": 8.0, "mean_absolute_difference_in_changes_between_members_as_percent_of_their_mean_size": 8.7}}}]}